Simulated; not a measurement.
{"formula": "BaBi2F11", "space_group": "Ibam", "property": "plasma frequency and Fermi velocity", "method": {"name": "r²SCAN", "program": "The DFT code and BoltzTraP2 26.3.1", "known_error": "In our tests on 28 metals, its plasma frequencies missed the measured ones by 13% in the median and were mostly too high, most of all in the magnets Fe and FeSn, at 1.7 and 2.6 times the measured."}, "notes": ["BoltzTraP2 interpolated the bands from 3692 irreducible k-points. The sums over the Fermi surface are at 300 K, without spin–orbit coupling. The plasma frequency is Drude's, unscreened. All electrons are taken to have one mean free path λ, which isn't calculated. Correlations that make electrons heavier are left out."], "caution": "The crystal's structure or ground state is in some doubt; see the notes after the results.", "structure": {"cell": {"a": 8.147, "b": 10.516, "c": 12.142}, "sites": [["Ba", "4a", 0, 0, 0.25], ["Bi", "8j", 0.1359, 0.3202, 0], ["F", "4d", 0.5, 0, 0], ["F", "8j", 0.1338, 0.7178, 0], ["F", "16k", 0.1002, 0.1935, 0.1273], ["F", "16k", 0.2435, 0.0755, 0.3808]], "relaxed_in": "r²SCAN", "starting_structure": "a calculated one from the Alexandria database"}, "values": {"plasma_frequency_eV": 1.25, "rms_fermi_velocity_1e5_m_per_s": 2.1, "resistivity_times_mean_free_path_1e-16_ohm_m2": 71.7, "lowest_plasma_frequency_eV": 0.46, "highest_plasma_frequency_eV": 1.6, "resistivity_times_mean_free_path_along_best_axis_1e-16_ohm_m2": 46.5, "resistivity_times_mean_free_path_along_worst_axis_1e-16_ohm_m2": 322}, "ground_state": {"method": "r²SCAN", "program": "dft", "energy_above_hull_meV_per_atom": 83, "magnetic_order": "none"}, "notes_on_the_results": {"notes": ["The plasma frequency is 1.60 eV along b, 1.39 along a and 0.46 along c, with a root mean square of 1.25. On their own k-mesh, these sums have 0.25 states per eV and atom at the Fermi level.", "The resistivity times λ is 46.5 × 10⁻¹⁶ Ω m² along b, 58.0 along a and 322 along c, with a harmonic mean of 71.7.", "The remaining notes are on the crystal's structure and ground state.", "The ground state's Fermi level lies about 0.6 eV above a gap of about 1.7 eV, with 2 electrons between them for every 28 atoms.", "By the formula's charges, its Bi has a partly filled s shell, so in the real crystal those ions may split into two valences and open a gap. In our tests BaBiO₃, SrBiO₃ and BiO₂ were metals with one Bi site, but had gaps in lower forms with two."]}, "run_times": {"this_property": ["r²SCAN single point with band energies, 16 runs (28 atoms, 96 k-points): from 17 s (bands at 33 k-points) to 98 s (bands at 738 k-points) on 16 vCPUs (AMD EPYC), summing to 17 min.", "BoltzTraP2, band interpolation and Boltzmann transport, 5 runs (28 atoms, 3 bands): from 2 s (33 irreducible k-points) to 8 s (1,352 irreducible k-points) on 4 vCPUs (Intel Xeon), summing to 16 s.", "BoltzTraP2, band interpolation and Boltzmann transport (28 atoms, 3 bands, 3,692 irreducible k-points): 44 s on 32 vCPUs (AMD EPYC).", "Together these used 4.9 vCPU-hours."]}}